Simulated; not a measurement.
{"formula": "Fe3PdAs8", "space_group": "P2/m", "property": "orbital make-up of the electronic states", "method": {"name": "r²SCAN, with Löwdin's projections of the states", "program": "our DFT code", "known_error": "In our tests on 61 crystals, our DFT code and VASP agreed within 0.05 eV on a centre and 1 point on a share nine times in ten, but another choice of orbitals often changes a share by 10 to 60% of itself, and typically moves a centre by 0.1 eV, or by 0.3 for an early metal's d and 0.7 for a metal's p."}, "notes": ["Our DFT code projects the states on free atoms' orbitals, made orthogonal by Löwdin's method, and our own script averages over energy, so counts and shares are approximate.", "A shell's centre is the mean energy of the middle 80% of its filled states, over all its element's atoms, and its marks are the means around their 10% and 90% points. Its count includes its share of the bonds, so a formally empty shell has one too.", "Energies are from the Fermi level, and states are counted down to −12 eV, or −17 for As 4s and As 4p. A shell may have gaps between its marks, so its centre is a mean and needn't be a level. Weight in a distant band can pull a mark far out, and the centre too.", "Densities of states are of both spins, and are converged to about 5%, except beside narrow peaks and in dips. Those at the Fermi level are averaged over about 0.1 eV, so beside a steep edge they take in its tail.", "The rest of the states lies in shells that aren't named, such as most elements' outer s, or in no orbital, as between the atoms. Most metals' empty p shells aren't projected on, so their neighbours' counts and shares take in part of that weight.", "The remaining notes are on the crystal's structure and ground state.", "r²SCAN puts the magnetic metals Cr, Fe and Co too low in energy beside many of their compounds, so one that has been made can seem unstable, most of all where that element is among its competing phases.", "r²SCAN can give a metal moments that are too large, or that the real one lacks, and can choose the wrong order."], "values": {"filled_shells": {"Fe 3d": {"electrons_per_atom": 7.0, "centre_eV": -1.9, "lower_mark_eV": -4.1, "upper_mark_eV": -0.5}, "Pd 4d": {"electrons_per_atom": 9.0, "centre_eV": -4.19, "lower_mark_eV": -5.9, "upper_mark_eV": -2.4}, "As 4s": {"electrons_per_atom": 1.7, "centre_eV": -11.15, "lower_mark_eV": -13.5, "upper_mark_eV": -6.2}, "As 4p": {"electrons_per_atom": 3.4, "centre_eV": -3.68, "lower_mark_eV": -7.8, "upper_mark_eV": -1.2}}, "states_at_the_fermi_level_per_eV_per_atom": 0.22, "mean_states_per_eV_per_atom_in_ranges_from_the_fermi_level": {"−1.5 to 0 eV": 0.76, "−0.3 to 0 eV": 0.32, "0 to 0.3 eV": 0.22, "0 to 1.5 eV": 0.36}, "shares_at_the_fermi_level_percent": {"Fe 3d": 58, "As 4p": 33, "Pd 4d": 3, "As 4s": 3, "the rest": 3}, "states_at_the_fermi_level_per_eV_per_atom_of_its_element": {"Fe 3d": 0.51, "Pd 4d": 0.085, "As 4s": 0.01, "As 4p": 0.11}}, "structure": {"cell": {"a": 5.251, "b": 3.048, "c": 12.075, "beta": 90.11}, "sites": [["Fe", "1a", 0, 0, 0], ["Fe", "2n", 0.497, 0.5, 0.7522], ["Pd", "1c", 0, 0, 0.5], ["As", "2m", 0.1827, 0, 0.6935], ["As", "2m", 0.1905, 0, 0.1802], ["As", "2n", 0.3181, 0.5, 0.9329], ["As", "2n", 0.3396, 0.5, 0.4258]], "relaxed_in": "r²SCAN", "starting_structure": "a calculated one, made by putting other elements into a structure from the Materials Project or the Crystallography Open Database and relaxing it with the learned potential PET-OMat"}, "ground_state": {"method": "r²SCAN", "program": "our DFT code", "energy_above_hull_meV_per_atom": 8, "magnetic_order": "ferrimagnetic", "kind_of_order_is_decided_in_this_method": false}, "notes_on_the_results": {"notes": ["Within 1.5 eV of the Fermi level the density of states, per eV and atom and averaged over about 0.1 eV, is highest (1.19) at −1.45 eV. Within 1.5 eV of the Fermi level it is lowest (0.16) at +0.45 eV."]}, "run_times": {"this_property": ["Our DFT code, r²SCAN single point with density of states (12 atoms, 252 k-points, 1,638-point k-mesh for the density of states, spin-polarised): 2.0 min on 16 vCPUs (AMD EPYC).", "Our DFT code, r²SCAN single point with density of states (12 atoms, 900 k-points, 1,638-point k-mesh for the density of states, spin-polarised): 13 min on 32 vCPUs (Intel Xeon).", "Together these used 7.6 vCPU-hours."]}}